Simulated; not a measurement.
{"formula": "Cr3Fe", "space_group": "Cmmm", "property": "relaxed structure and formation energy", "method": {"name": "r²SCAN", "program": "dft", "known_error": "On magnetic metals in our tests, it missed measured formation enthalpies by 0.08 eV per atom and volumes by 2% on average. Its competing phases and elements may have used any of our builds. Put on one zero, their energies agreed within 0.13 meV per atom in nine of ten, but about one magnetic run in fifty ended in another state."}, "notes": ["A learned potential took the relaxation's first steps, and DFT finished it. No distortion of lower symmetry was looked for, except any that an order of spins or orbitals brings, so the crystal may be unstable against one.", "The hull is built from a list of measured and predicted phases of these elements, in the same method. Most of those were relaxed by a learned potential and then loosely by DFT, which in a few left the potential's cell as it was.", "In our tests the cohesive energies of 22 transition metals missed by 0.4 eV per atom on average, and a compound carries its elements' errors in proportion.", "The states at the Fermi level are averaged over about 0.1 eV.", "A label such as Cr1 counts that element's sites, in the structure's order.", "The formation energy is relative to antiferromagnetic bcc Cr and ferromagnetic bcc Fe.", "r²SCAN puts the magnetic metals Cr, Fe and Co too low in energy beside many of their compounds, so one that has been made can seem unstable, most of all where that element is among its competing phases. In our tests, the formation energies of CoSb, Co₂P, Zr₂Co, HfCo₂, FeGe, FeSi and Cr₃Si lay about 0.1 to 0.2 eV per atom above measured ones, but those of Pt's alloys with Cr or Fe (CrPt₃, FePt, FePt₃ and Fe₃Pt) lay about as far below.", "r²SCAN can give a metal moments that are too large, or that the real one lacks, and can choose the wrong order.", "r²SCAN's large moments on Cr made several metals' volumes over 5% too large in our tests."], "caution": "Some of these results are doubtful; see the notes after them.", "structure": {"cell": {"a": 2.929, "b": 4.229, "c": 8.348}, "sites": [["Cr", "2a", 0, 0, 0], ["Cr", "4l", 0, 0.5, 0.2523], ["Fe", "2d", 0, 0, 0.5]], "relaxed_in": "r²SCAN", "before_relaxation": {"source": "a calculated one from the Alexandria database", "space_group": "Cmmm", "cell": {"a": 2.873, "b": 3.953, "c": 8.061}, "sites": [["Cr", "2a", 0, 0, 0], ["Cr", "4l", 0, 0.5, 0.2506], ["Fe", "2d", 0, 0, 0.5]]}}, "values": {"formation_energy_eV_per_atom": 0.175, "energy_above_hull_meV_per_atom": 175, "cohesive_energy_eV_per_atom": 3.61, "band_gap_eV": 0.0, "states_at_fermi_level_per_eV_per_atom": 0.28, "unenhanced_sommerfeld_coefficient_mJ_per_K2_per_mol_of_atoms": 0.67, "density_g_per_cm3": 6.8, "volume_Å3_per_atom": 12.93, "magnetic_order": "antiferromagnetic", "kind_of_order_is_decided_in_this_method": true, "net_moment_μB_per_formula_unit": 0.0, "dimensions_of_bonding": 3, "is_polar": false, "nearest_neighbours_Å": {"Cr–Fe": 2.53, "Cr–Cr": 2.57}, "neighbours": {"Cr1": "14 Cr (8 at 2.57, 2 at 2.93 and 4 at 2.98 Å)", "Cr2": "4 Fe (2 at 2.53 and 2 at 2.96 Å) and 10 Cr (6 at 2.57, 2 at 2.93 and 2 at 2.98 Å)", "Fe": "8 Cr (4 at 2.53 and 4 at 2.96 Å) and 6 Fe (4 at 2.57 and 2 at 2.93 Å)"}, "lowest_mixture_of_other_formulas": [{"formula": "Cr", "share_of_atoms": 0.75}, {"formula": "Fe", "share_of_atoms": 0.25}], "energy_above_that_mixture_meV_per_atom": 175}, "notes_on_the_results": {"notes": ["In a separate calculation of its elastic constants at 0 K, a strain lowered the structure's energy, so it came out mechanically unstable. These values are for it undistorted.", "Another structure of this formula, one from the Materials Project in space group Fm-3m, lies 39 meV per atom above the crystal.", "It has no gap, as the valence and conduction bands overlap, by at least 0.49 eV."]}, "run_times": {"relaxation_and_ground_state": ["The learned potential PET-OMat, first guess at the structure, which DFT may not use (4 atoms): 12 s on 4 vCPUs (AMD EPYC).", "r²SCAN single point, 22 runs: from 5 s (4 atoms, 192 k-points, spin-polarised) to 21 s (8 atoms, 480 k-points, spin-polarised, light settings) on 4 vCPUs (AMD EPYC), summing to 5.2 min.", "r²SCAN single point, 8 runs (8 atoms, spin-polarised): from 9 s (840 k-points) to 18 s (512 k-points, light settings) on 16 vCPUs (AMD EPYC), summing to 1.7 min.", "r²SCAN relaxation, 9 runs (spin-polarised): from 10 s (8 atoms, 378 k-points, 4 steps) to 29 s (4 atoms, 4,608 k-points, 6 steps) on 16 vCPUs (AMD EPYC), summing to 2.5 min.", "r²SCAN single point, 5 runs (4 atoms, spin-polarised): from 23 s (200 k-points) to 58 s (810 k-points, light settings) on 4 vCPUs (AMD EPYC), summing to 3.6 min.", "r²SCAN single point with band energies, 5 runs (8 atoms, 840 k-points, spin-polarised): from 11 s (bands at 30 k-points) to 22 s (bands at 578 k-points) on 16 vCPUs (AMD EPYC), summing to 83 s.", "Together these used 2.1 vCPU-hours."]}}